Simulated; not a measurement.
{"formula": "Mn2Ni2IrPtAl2", "space_group": "P-4m2", "property": "electric field gradients and quadrupole couplings", "method": {"name": "r²SCAN", "program": "our DFT code", "known_error": "These runs use our DFT code's usual PAW data, as the ground state did."}, "notes": ["The gradients are for atoms at rest. Vzz is the tensor's principal value of largest size. A coupling is the size of eQVzz/h, for the isotope's tabulated quadrupole moment Q (Stone, IAEA, INDC(NDS)-0833, 2021). A site's number counts its element's sites in the structure's order.", "Spin–orbit coupling is left out, which can move the gradients at and beside Ir and Pt. In our tests it moved some heavy elements' by next to nothing, and Bi's in Bi₂Se₃ by over half.", "We haven't compared a gradient at Pt with measurement, so the known error doesn't cover it.", "The gradients are those of the magnetic state, whose order, uneven filling of the orbitals or slight distortion can give a site a gradient or an asymmetry that the structure's symmetry forbids. Where it makes a site's atoms differ, the largest is given. An NQR line leaves out the hyperfine field of that order, which would split it.", "The remaining notes are on the crystal's structure and ground state.", "r²SCAN can give a metal moments that are too large, or that the real one lacks, and can choose the wrong order."], "caution": "Some of these results are doubtful; see the notes after them.", "structure": {"cell": {"a": 4.189, "c": 6.043}, "sites": [["Mn", "2g", 0, 0.5, 0.2483], ["Ni", "1a", 0, 0, 0], ["Ni", "1c", 0.5, 0.5, 0.5], ["Ir", "1b", 0.5, 0.5, 0], ["Pt", "1d", 0, 0, 0.5], ["Al", "2g", 0, 0.5, 0.7539]], "relaxed_in": "r²SCAN", "starting_structure": "a calculated one from the Open Quantum Materials Database"}, "values": {"sites": {"Mn": {"Vzz_1e21_V_per_m2": 0.72, "asymmetry": 0.97, "isotope": "55Mn", "quadrupole_coupling_size_MHz": 5.76, "highest_NQR_line_MHz": 1.53}, "Ni1": {"Vzz_1e21_V_per_m2": -3.04, "asymmetry": 0.0, "isotope": "61Ni", "quadrupole_coupling_size_MHz": 11.9, "highest_NQR_line_MHz": 5.95}, "Ni2": {"Vzz_1e21_V_per_m2": 2.58, "asymmetry": 0.0, "isotope": "61Ni", "quadrupole_coupling_size_MHz": 10.1, "highest_NQR_line_MHz": 5.05}, "Ir": {"Vzz_1e21_V_per_m2": 0.66, "asymmetry": 0.0, "Vzz_axis": "along c", "isotope": "191Ir", "quadrupole_coupling_size_MHz": 13.0, "highest_NQR_line_MHz": 6.51}, "Pt": {"Vzz_1e21_V_per_m2": 1.49, "asymmetry": 0.0}, "Al": {"Vzz_1e21_V_per_m2": -0.54, "asymmetry": 0.85, "isotope": "27Al", "quadrupole_coupling_size_MHz": 1.93, "highest_NQR_line_MHz": 0.522}}}, "ground_state": {"method": "r²SCAN", "program": "our DFT code", "energy_above_hull_meV_per_atom": 26, "magnetic_order": "ferromagnetic"}, "notes_on_the_results": {"notes": ["At Ir, a coarser mesh of k-points changes the gradient by 14%.", "By Löwdin's projections in our DFT code, Ir's d orbitals hold 8.24 electrons, and dxy + dx²−y² − (dxz + dyz)/2 − dz² is −0.01, with z along the axis of Vzz. These counts move charge from anions to cations, so they compare only between sites with like neighbours, and to about 0.03 electron. A positive imbalance makes Vzz more positive, but uneven p orbitals, which aren't counted, often outweigh it.", "The gradient at Pt is what is left of large parts that cancel.", "The gradient at Ir is less sure than the known error says.", "The gradient at Ni1 and Ni2 is less sure than the known error says. In our repeats of gradients over 0.3 × 10²¹ V/m² that passed our other checks, our DFT code's and VASP's sizes differed by over a quarter at 17 of 48 sites of Ni, against 4% of the sites of most other elements.", "At Mn, Ni1, Ni2, Pt and Al, a coarser mesh of k-points may change the gradient by up to a quarter, or by 0.04 × 10²¹ V/m² where it is small.", "Where the asymmetry is near 1, Vzz's sign and axis say little."]}, "run_times": {"this_property": ["Our DFT code, r²SCAN single point with electric field gradients, 3 runs (8 atoms, 3,600 k-points, spin-polarised): 62 s to 2.4 min each on 16 vCPUs (Intel Xeon), summing to 5.6 min.", "Our DFT code, r²SCAN search for the lowest filling of the orbitals with electric field gradients (8 atoms, 3,600 k-points, spin-polarised): 2.1 min on 16 vCPUs (Intel Xeon).", "Our DFT code, r²SCAN single point with electric field gradients on a coarser k-mesh as a check, 3 runs (8 atoms, 1,694 k-points, spin-polarised): 95 s to 2.9 min each on 4 vCPUs (Intel Xeon), summing to 6.3 min.", "Our DFT code, r²SCAN search for the lowest filling of the orbitals with electric field gradients on a coarser k-mesh as a check (8 atoms, 1,694 k-points, spin-polarised): 3.0 min on 4 vCPUs (Intel Xeon).", "Our DFT code, r²SCAN single point (8 atoms, 810 k-points, spin-polarised): 1.9 min on 4 vCPUs (AMD EPYC).", "Together these used 2.8 vCPU-hours."]}}